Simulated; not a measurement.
{"material": "amorphous Hf₅₉Al₄₁ oxynitride with 49% N", "nominal_atomic_percent": {"Al": 16.79, "Hf": 24.16, "N": 28.93, "O": 30.11}, "how_its_cells_were_made": "The learned potential PET-MAD-S 1.6 cooled 6 melts of about 100 atoms (starting temperature 4100 to 4500 K) at 91 to 99 K/ps, with its pressure corrected to DFT's, to 45% of their starting temperature, and then to 300 K in a few ps. VASP, in r²SCAN+rVV10 without spin, then relaxed each glass's atoms and volume at 0 K. Springs kept the hot anions from pairing. So fast a quench leaves more disorder than a real glass has, and the composition may really crystallise or unmix.", "cells": 6, "density": {"method": "The volume that VASP's r²SCAN+rVV10 gave after the learned potential's quench.", "known_error": "It was 4% from the measured density (root mean square) in 45 oxide glasses and dense films.", "g_per_cm3": 7.82}, "thermal_conductivity": {"method": "Calculated by the harmonic theory of Allen and Feldman, in r²SCAN+rVV10 without spin, by our plane-wave PAW DFT code. That relaxed each cell's atoms again at its volume, to 0.003 eV/Å, and found its force constants by perturbation theory, at 500 eV and Γ. They were interpolated to 4×4×4 wavevectors, with the long-ranged forces of the Born charges. A mode's diffusivity sums its couplings to the others by the heat flux, and we gave that sum's delta function a Gaussian's standard deviation of 1.3 meV, which is four spacings of the lower half of the modes. The modes have Bose–Einstein statistics, and the structure is frozen at every temperature. Anharmonicity, the long free paths of sound waves, any electrons' heat and a film's interfaces are left out.", "known_error": "It usually reads low, and it failed its check on films. For about 55 bulk oxide glasses at room temperature, it gave a median 0.8 of the measured value, and 0.65 to 1.1 for eight in ten. About a quarter of those were measured as diffusivities, which we multiplied by our own heat capacities. For 19 oxide and nitride films the median was 0.8 too, but that range was 0.5 to 1.6, and it predicted the changes between one laboratory's films no better than assuming none. In–Zn and In–Ga–Zn oxides read 0.45 to 0.75, and no oxide of Hf or Zr could be checked. Other temperatures are nearly unchecked, and the cold values can be much lower still, as Si₃N₄'s was at 100 K.", "numerical_tests": "In tests on three to fourteen oxide cells each, other k-points, a higher cutoff or HSE06 moved the value at 300 K by under 2%. Twice the atoms moved Al₂O₃'s by 2%, and SiO₂'s by −1 ± 8%. VASP's force constants, with our own sum, agreed within 3% in two cells.", "cautions": ["Some of these results are doubtful; see the notes after them."], "at_300_k_w_per_m_k": 0.779, "its_standard_error_over_the_cells": 0.01, "by_cell_at_300_k_w_per_m_k": {"1": 0.807, "2": 0.794, "3": 0.747, "4": 0.763, "5": 0.797, "6": 0.764}, "thermal_diffusivity_at_300_k_mm2_per_s": 0.317, "by_temperature_w_per_m_k": {"100 K": 0.345, "150 K": 0.492, "200 K": 0.613, "250 K": 0.708, "300 K": 0.779, "400 K": 0.871, "500 K": 0.925, "600 K": 0.958}, "notes_on_the_results": {"cautions": ["In cell 1, the Bragg reflections are near or over our limit for a glass, so there may be some crystalline order."]}}, "minimum_thermal_conductivity": {"method": "Cahill and Pohl's formula, for comparison, with the speeds of sound from Voigt's averages of VASP's r²SCAN+rVV10 elastic constants. For those a learned potential proposed how the ions follow a strain.", "known_error": "For about 75 oxides and nitrides, the value at 300 K was a median 1.0 times the measured one, and 0.7 to 1.6 for eight in ten. Such cells' Young's moduli average about a fifth under the measured ones, so the speeds are probably a tenth low.", "longitudinal_and_transverse_speeds_km_per_s": [5.66, 3.01], "at_300_k_w_per_m_k": 1.1, "at_high_temperature_w_per_m_k": 1.2}, "thermodynamics": {"method": "Our harmonic sums over the same r²SCAN+rVV10 modes of our DFT code, at constant volume.", "known_error": "They weren't checked against measurements. They leave out anharmonicity, expansion, the glass transition and the configurational entropy.", "heat_capacity_j_per_g_k": {"100 K": 0.12, "150 K": 0.184, "200 K": 0.238, "250 K": 0.281, "300 K": 0.314, "400 K": 0.358, "500 K": 0.384, "600 K": 0.4}, "vibrational_entropy_at_300_k_j_per_k_and_mole_of_atoms": 17.7, "zero_point_energy_mev_per_atom": 76.9}, "vibrations": {"method": "Our sums over the same harmonic r²SCAN+rVV10 modes and Allen–Feldman diffusivities of our DFT code, with the cells pooled. A participation ratio is 1 where all atoms share a mode's energy equally.", "known_error": "They weren't checked against measurements. In four cells of various glasses, VASP's wavenumbers agreed within about 5 cm⁻¹ (root mean square). So small a cell describes the lowest band poorly, and overstates a localised mode's participation ratio.", "columns": ["per cent of the modes", "their mean diffusivity in mm²/s", "per cent of the conductivity at 300 K", "their mean participation ratio at Γ", "per cent of the infrared intensity at Γ, by the Born charges of every cell"], "by_wavenumber_per_cm": {"0 to 50": [1.0, 1.105, 5.0, 0.08, 0.1], "50 to 100": [6.9, 0.46, 14.0, 0.18, 0.7], "100 to 150": [9.4, 0.336, 13.6, 0.2, 1.3], "150 to 200": [7.2, 0.277, 8.4, 0.27, 2.4], "200 to 250": [6.4, 0.253, 6.5, 0.33, 4.5], "250 to 300": [6.3, 0.292, 7.1, 0.35, 6.8], "300 to 350": [6.4, 0.302, 7.0, 0.34, 7.3], "350 to 400": [6.4, 0.301, 6.5, 0.36, 7.4], "400 to 450": [6.5, 0.307, 6.4, 0.34, 9.7], "450 to 500": [6.6, 0.304, 5.9, 0.33, 10.4], "500 to 550": [6.2, 0.288, 4.8, 0.32, 10.7], "550 to 600": [5.9, 0.271, 3.9, 0.3, 11.6], "600 to 650": [5.4, 0.27, 3.2, 0.28, 7.7], "650 to 700": [4.9, 0.277, 2.7, 0.28, 6.2], "700 to 750": [4.3, 0.269, 2.1, 0.26, 4.1], "750 to 800": [4.2, 0.239, 1.6, 0.21, 3.7], "800 to 850": [3.2, 0.225, 1.0, 0.15, 2.6], "850 to 900": [1.8, 0.149, 0.3, 0.09, 1.4], "900 to 950": [0.8, 0.082, 0.1, 0.04, 0.9], "950 to 1000": [0.2, 0.021, 0.0, 0.02, 0.2]}}, "dielectric_response": {"method": "Perturbation theory in r²SCAN+rVV10 by our DFT code, on a shifted 2×2×2 mesh, with the ions' part from the harmonic modes at Γ. One soft mode can dominate that part in a cell, so these are medians over every cell.", "known_error": "These weren't themselves checked against measurements. In 356 oxide cells both constants were a median 2% above those of a method in VASP, whose static constant erred by about 25% against measured oxides. That one was 1.6 to 1.8 times too high for five of nine films with much La or Zr, and only 0.4 to 0.6 of the four highest measured constants, those of Nb₂O₅, SrTa₂O₆, LaLuO₃ and a bismuth borate.", "electronic_dielectric_constant": 5.17, "static_dielectric_constant": 19.3, "mean_born_charges_e": {"Al": 2.9, "Hf": 4.66, "N": -3.02, "O": -2.47}}, "run_times": ["r²SCAN+rVV10 relaxation, perturbation theory with a field and Allen–Feldman sums in our DFT code, 6 runs (98 to 100 atoms): 585 to 763 s each on 16 vCPUs (AMD EPYC)."]}